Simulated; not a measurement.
{"formula": "Zr2N", "space_group": "P4_2/mnm", "property": "optical response and colour of a metal", "method": {"name": "r²SCAN", "program": "dft", "known_error": "In our tests on 21 metals, its reflectance near 633 nm missed the measured one by 4 percentage points in the median, but by 19 to 28 in copper, TiN and AuAl₂, and in an earlier test by 38 in VN."}, "notes": ["The spectrum is that of independent particles, without local fields or spin–orbit coupling. The free electrons' damping isn't calculated, but taken as 0.1 eV. The transitions between bands are smeared by 0.1 eV, and their lifetimes, which would smooth peaks and dips, are left out.", "A reflectance is a flat surface's at normal incidence, and the colour is that of its mirror reflection in daylight. They and ε are means over polarisations. The film is free-standing and has that mean ε, and the sunlight is AM1.5G. The sphere is far smaller than the wavelength, and a value for a range is a mean over photon energy.", "The lowest plasmon is taken as the first energy at which ε₁ rises through zero with an ε₂ under 2, or under 5 if that zero is sharp. The strongest peak of energy loss can lie far higher. Over 8 eV ε₁ often grazes zero, so the plasmon can be many eV wide, and another zero could have counted. Its energy hasn't been tested against measurement."], "structure": {"cell": {"a": 5.414, "c": 3.303}, "sites": [["Zr", "4f", 0.2967, 0.2967, 0], ["N", "2a", 0, 0, 0]], "relaxed_in": "r²SCAN", "starting_structure": "a calculated one from the Materials Project"}, "values": {"unscreened_plasma_energy_of_free_electrons_eV": 3.98, "least_unscreened_plasma_energy_over_polarisations_eV": 3.17, "polarisation_of_plasmon_and_onset": "along c", "lowest_plasmon_eV": 14.61, "interband_onset_eV": null, "reflectance_percent": {"450 nm": 41, "550 nm": 43, "633 nm": 44, "650 nm": 45}, "permittivity_at_633_nm": {"ε1": 2.6, "ε2": 14}, "interband_ε2": {"0.5 eV": 23, "0.75 eV": 27, "1 eV": 26, "1.25 eV": 21, "1.5 eV": 16, "2 eV": 13, "3 eV": 13, "5 eV": 7.8}, "colour_CIELAB": {"L*": 72, "a*": -1, "b*": 2, "C*": 2}, "sunlight_absorbed_by_an_opaque_piece_percent": 49, "daylight_through_a_10_nm_film_percent": 32, "width_of_hyperbolic_range_eV": 0.0, "absorption_of_a_small_sphere_in_water_um2_per_um3": {"400 to 700 nm": 16, "700 to 1350 nm": 7.7}, "mean_interband_ε2_from_800_to_2500_nm": 23}, "ground_state": {"method": "r²SCAN", "program": "dft", "energy_above_hull_meV_per_atom": 0, "magnetic_order": "none"}, "notes_on_the_results": {"notes": ["The free electrons' plasma energy is 3.98 eV (3.2 across c and 5.2 along c). The plasmon is given for light polarised along c, where the crystal conducts best. That polarisation's ε₁ first rises through zero at 1.70 eV, but with an ε₂ of 9.4 that is too damped to count as a plasmon. The lowest zero that is sharp, or has little loss, is the plasmon at 14.61 eV.", "Up to 8 eV, the mean ε₂ of the transitions between bands has local peaks of 27 at 0.8 eV and 11 at 6.0 eV. For light polarised along c, the ε₂ of the transitions between bands is already over 1 at 0.3 eV, the lowest energy that is looked at, so no onset is given. A clear window, in which it stays under 1 just above the plasmon, is looked for only where the plasmon lies under 5 eV.", "At 633 nm, depending on the polarisation, it reflects 48% across c and 38% along c, a contrast of 10 points.", "The absorption of a small sphere of it in water has no strong, clear peak between 0.5 and 5 eV, but rises to 41 μm² per μm³ by 5 eV. The sphere's plasmon needs ε₁ near −3.5 and a small ε₂.", "From 0.53 eV to 1.69 eV, ε₁ is negative for one polarisation and positive for another, and that is the widest of several such stretches. But to count as hyperbolic it has to be larger in size than ε₂ in both, and no such range is 0.05 eV wide. Within that stretch it comes nearest at 0.75 eV, where ε is 9.2 + 34i across c and −32 + 24i along c."]}, "run_times": {"this_property": ["r²SCAN single point with independent-particle optics (6 atoms, 576 k-points, 50 empty bands): 13 min on 4 vCPUs (AMD EPYC)."]}}